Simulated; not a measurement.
{"formula": "NaNb2O4(PO4)", "space_group": "P2_12_12_1", "property": "orbital make-up of the electronic states", "method": {"name": "r²SCAN, with Löwdin's projections of the states", "program": "our DFT code", "known_error": "In our tests on 61 crystals, our DFT code and VASP agreed within 0.05 eV on a centre and 1 point on a share nine times in ten, but another choice of orbitals often changes a share by 10 to 60% of itself, and typically moves a centre by 0.1 eV, or by 0.3 for an early metal's d and 0.7 for a metal's p."}, "notes": ["Our DFT code projects the states on free atoms' orbitals, made orthogonal by Löwdin's method, and our own script averages over energy, so counts and shares are approximate.", "A shell's centre is the mean energy of the middle 80% of its filled states, over all its element's atoms, and its marks are the means around their 10% and 90% points. Its count includes its share of the bonds, so a formally empty shell has one too.", "What a shell has below the lowest energy that is counted, as in the 2s bands of N, O and F, is left out, so its count can be short.", "Energies are from the valence-band top, and states are counted down to −12 eV. A shell may have gaps between its marks, so its centre is a mean and needn't be a level. Weight in a distant band can pull a mark far out, and the centre too.", "The shares of the highest filled and the lowest empty state are means over any states that are degenerate with them. Those within 0.3 eV can differ, since a flatter band nearby can outweigh that state.", "The rest of the states lies in shells that aren't named, such as most elements' outer s, or in no orbital, as between the atoms. Most metals' empty p shells aren't projected on, so their neighbours' counts and shares take in part of that weight.", "The remaining notes are on the crystal's structure and ground state.", "The gap in r²SCAN is typically 20 to 30% too narrow, by our tests."], "values": {"filled_shells": {"Nb 4d": {"electrons_per_atom": 2.5, "centre_eV": -3.66, "lower_mark_eV": -5.9, "upper_mark_eV": -1.8}, "P 3p": {"electrons_per_atom": 1.0, "centre_eV": -5.08, "lower_mark_eV": -6.0, "upper_mark_eV": -2.3}, "O 2p": {"electrons_per_atom": 4.9, "centre_eV": -2.46, "lower_mark_eV": -5.6, "upper_mark_eV": -0.5}}, "shares_within_0.3_eV_of_the_valence_band_top_percent": {"O 2p": 98, "Nb 4d": 1, "the rest": 1}, "shares_within_0.3_eV_of_the_conduction_band_bottom_percent": {"Nb 4d": 88, "O 2p": 8, "P 3p": 1, "the rest": 3}, "shares_of_the_highest_filled_state_percent": {"O 2p": 99, "the rest": 1}, "shares_of_the_lowest_empty_state_percent": {"Nb 4d": 92, "O 2p": 6, "P 3p": 1, "the rest": 2}}, "structure": {"cell": {"a": 5.402, "b": 6.709, "c": 17.94}, "sites": [["Na", "4a", 0.2102, 0.0297, 0.2853], ["Nb", "4a", 0.2449, 0.2648, 0.6258], ["Nb", "4a", 0.2447, 0.9094, 0.4615], ["P", "4a", 0.2305, 0.4499, 0.8137], ["O", "4a", 0.0286, 0.5463, 0.0914], ["O", "4a", 0.0306, 0.0413, 0.6831], ["O", "4a", 0.0362, 0.9028, 0.8938], ["O", "4a", 0.0545, 0.7183, 0.5096], ["O", "4a", 0.0679, 0.3975, 0.3308], ["O", "4a", 0.225, 0.6206, 0.2325], ["O", "4a", 0.2475, 0.2656, 0.8635], ["O", "4a", 0.2498, 0.9048, 0.0402]], "relaxed_in": "r²SCAN", "starting_structure": "a measured one from the Crystallography Open Database"}, "ground_state": {"method": "r²SCAN", "program": "our DFT code", "energy_above_hull_meV_per_atom": 0, "magnetic_order": "none"}, "notes_on_the_results": {"notes": ["The remaining notes are on the crystal's structure and ground state.", "The crystal's relaxation began in space group P2_1 with 48 atoms in the primitive cell, and ended within 0.03 Å of the higher symmetry of space group P2_12_12_1."]}, "run_times": {"this_property": ["Our DFT code, r²SCAN single point with density of states (48 atoms, 60 k-points, 360-point k-mesh for the density of states): 5.7 min on 16 vCPUs (AMD EPYC)."]}}